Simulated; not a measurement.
{"formula": "NbCoRh2", "space_group": "P4/mmm", "property": "orbital make-up of the electronic states", "method": {"name": "r²SCAN, with Löwdin's projections of the states", "program": "our DFT code", "known_error": "In our tests on 61 crystals, our DFT code and VASP agreed within 0.05 eV on a centre and 1 point on a share nine times in ten, but another choice of orbitals often changes a share by 10 to 60% of itself, and typically moves a centre by 0.1 eV, or by 0.3 for an early metal's d and 0.7 for a metal's p."}, "notes": ["Our DFT code projects the states on free atoms' orbitals, made orthogonal by Löwdin's method, and our own script averages over energy, so counts and shares are approximate.", "A shell's centre is the mean energy of the middle 80% of its filled states, over all its element's atoms, and its marks are the means around their 10% and 90% points. Its count includes its share of the bonds, so a formally empty shell has one too.", "Energies are from the Fermi level, and states are counted down to −12 eV, or −17 for Nb 4d. A shell may have gaps between its marks, so its centre is a mean and needn't be a level. Weight in a distant band can pull a mark far out, and the centre too.", "Densities of states are of both spins, and are converged to about 5%, except beside narrow peaks and in dips. Those at the Fermi level are averaged over about 0.1 eV, so beside a steep edge they take in its tail.", "The rest of the states lies in shells that aren't named, such as most elements' outer s, or in no orbital, as between the atoms. Most metals' empty p shells aren't projected on, so their neighbours' counts and shares take in part of that weight.", "The remaining notes are on the crystal's structure and ground state.", "r²SCAN puts the magnetic metals Cr, Fe and Co too low in energy beside many of their compounds, so one that has been made can seem unstable, most of all where that element is among its competing phases.", "r²SCAN can give a metal moments that are too large, or that the real one lacks, and can choose the wrong order."], "caution": "The crystal's structure or ground state is in some doubt; see the notes after the results.", "values": {"filled_shells": {"Nb 4d": {"electrons_per_atom": 4.1, "centre_eV": -3.35, "lower_mark_eV": -5.4, "upper_mark_eV": -0.9}, "Co 3d": {"electrons_per_atom": 7.7, "centre_eV": -2.37, "lower_mark_eV": -4.5, "upper_mark_eV": -0.7}, "Rh 4d": {"electrons_per_atom": 8.3, "centre_eV": -3.16, "lower_mark_eV": -5.1, "upper_mark_eV": -1.1}}, "states_at_the_fermi_level_per_eV_per_atom": 0.39, "mean_states_per_eV_per_atom_in_ranges_from_the_fermi_level": {"−1.5 to 0 eV": 1.06, "−0.3 to 0 eV": 0.41, "0 to 0.3 eV": 0.56, "0 to 1.5 eV": 0.82}, "shares_at_the_fermi_level_percent": {"Co 3d": 40, "Rh 4d": 31, "Nb 4d": 16, "the rest": 13}, "states_at_the_fermi_level_per_eV_per_atom_of_its_element": {"Nb 4d": 0.25, "Co 3d": 0.62, "Rh 4d": 0.24}}, "structure": {"cell": {"a": 3.86, "c": 3.725}, "sites": [["Nb", "1a", 0, 0, 0], ["Co", "1c", 0.5, 0.5, 0], ["Rh", "2e", 0, 0.5, 0.5]], "relaxed_in": "r²SCAN", "starting_structure": "a calculated one from the Alexandria database"}, "ground_state": {"method": "r²SCAN", "program": "our DFT code", "energy_above_hull_meV_per_atom": 14, "magnetic_order": "antiferromagnetic", "kind_of_order_is_decided_in_this_method": false}, "notes_on_the_results": {"notes": ["Within 1.5 eV of the Fermi level the density of states, per eV and atom and averaged over about 0.1 eV, is highest (1.53) at −1.40 eV. Within 1.5 eV of the Fermi level it is lowest (0.37) at −0.05 eV.", "The remaining notes are on the crystal's structure and ground state.", "The magnetic order is undecided, since the lowest states are too close to rank with confidence.", "In its magnetic order, a distortion strains the crystal by up to 0.4%, which is averaged out in the structure that is given."]}, "run_times": {"this_property": ["Our DFT code, r²SCAN single point with density of states (16 atoms, 270 k-points, 1,530-point k-mesh for the density of states, spin-polarised): 3.0 min on 16 vCPUs (Intel Xeon)."]}}